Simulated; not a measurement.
{"formula": "Pd8PtCu2", "space_group": "C2/m", "property": "electric field gradients and quadrupole couplings", "method": {"name": "r²SCAN", "program": "our DFT code", "known_error": "These runs use our DFT code's usual PAW data, as the ground state did."}, "notes": ["The gradients are for atoms at rest. Vzz is the tensor's principal value of largest size. A coupling is the size of eQVzz/h, for the isotope's tabulated quadrupole moment Q (Stone, IAEA, INDC(NDS)-0833, 2021). A site's number counts its element's sites in the structure's order.", "Spin–orbit coupling is left out, which can move the gradients at and beside Pt. In our tests it moved some heavy elements' by next to nothing, and Bi's in Bi₂Se₃ by over half.", "We haven't compared a gradient at Pt with measurement, so the known error doesn't cover it.", "The gradients are those of the magnetic state, whose order, uneven filling of the orbitals or slight distortion can give a site a gradient or an asymmetry that the structure's symmetry forbids. Where it makes a site's atoms differ, the largest is given. An NQR line leaves out the hyperfine field of that order, which would split it."], "caution": "Some of these results are doubtful; see the notes after them.", "values": {"sites": {"Pd1": {"Vzz_1e21_V_per_m2": 1.98, "asymmetry": 0.35, "isotope": "105Pd", "quadrupole_coupling_size_MHz": 31.6, "highest_NQR_line_MHz": 9.25}, "Pd2": {"Vzz_1e21_V_per_m2": -1.36, "asymmetry": 0.91, "isotope": "105Pd", "quadrupole_coupling_size_MHz": 21.7, "highest_NQR_line_MHz": 5.84}, "Pd3": {"Vzz_1e21_V_per_m2": -1.81, "asymmetry": 0.46, "isotope": "105Pd", "quadrupole_coupling_size_MHz": 28.8, "highest_NQR_line_MHz": 8.33}, "Pd4": {"Vzz_1e21_V_per_m2": 2.0, "asymmetry": 0.76, "isotope": "105Pd", "quadrupole_coupling_size_MHz": 32.0, "highest_NQR_line_MHz": 8.81}, "Pt": {"Vzz_1e21_V_per_m2": 4.89, "asymmetry": 0.3, "Vzz_axis": "at 46° to its shortest bond (to Pd)"}, "Cu": {"Vzz_1e21_V_per_m2": 0.44, "asymmetry": 0.0, "isotope": "63Cu", "quadrupole_coupling_size_MHz": 2.34, "highest_NQR_line_MHz": 1.17}}}, "structure": {"cell": {"a": 13.961, "b": 3.856, "c": 6.098, "beta": 105.21}, "sites": [["Pd", "4i", 0.0911, 0, 0.4486], ["Pd", "4i", 0.1821, 0, 0.9124], ["Pd", "4i", 0.2719, 0, 0.3658], ["Pd", "4i", 0.4553, 0, 0.2647], ["Pt", "2a", 0, 0, 0], ["Cu", "4i", 0.3625, 0, 0.8177]], "relaxed_in": "r²SCAN", "starting_structure": "a calculated one from the Alexandria database"}, "ground_state": {"method": "r²SCAN", "program": "our DFT code", "energy_above_hull_meV_per_atom": 10, "magnetic_order": "ferromagnetic", "kind_of_order_is_decided_in_this_method": false}, "notes_on_the_results": {"notes": ["By Löwdin's projections in our DFT code, Pt's d orbitals hold 9.01 electrons, and dxy + dx²−y² − (dxz + dyz)/2 − dz² is +0.15, with z along the axis of Vzz. These counts move charge from anions to cations, so they compare only between sites with like neighbours, and to about 0.03 electron. A positive imbalance makes Vzz more positive, but uneven p orbitals, which aren't counted, often outweigh it.", "The gradient at Pd1, Pd2, Pd3, Pd4 and Pt is what is left of large parts that cancel. In our repeats of gradients over 0.3 × 10²¹ V/m² that passed our other checks, our DFT code's and VASP's sizes differed by over a quarter at 3 of 36 sites of Pd.", "At Pd1, Pd2, Pd3, Pd4 and Cu, a coarser mesh of k-points may change the gradient by up to a quarter, or by 0.04 × 10²¹ V/m² where it is small.", "Where the asymmetry is near 1, Vzz's sign and axis say little.", "The remaining notes are on the crystal's structure and ground state.", "The magnetic order is undecided, since the lowest states are too close to rank with confidence. DFT often gives a metal weak moments that the real one lacks, so this one's may not be real.", "Spin–orbit coupling takes the ground state's largest spin moment from 0.12 to 0.04 μB."]}, "run_times": {"this_property": ["Our DFT code, r²SCAN single point with electric field gradients (11 atoms, 1,280 k-points, spin-polarised): 4.5 min on 16 vCPUs (Intel Xeon).", "Our DFT code, r²SCAN single point with electric field gradients on a coarser k-mesh as a check (11 atoms, 600 k-points, spin-polarised): 2.8 min on 16 vCPUs (Intel Xeon).", "Our DFT code, r²SCAN single point (11 atoms, 600 k-points, spin-polarised): 99 s on 16 vCPUs (AMD EPYC).", "Together these used 2.4 vCPU-hours."]}}